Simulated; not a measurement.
{"formula": "Ba2Sc2Sb2S", "space_group": "I4/mmm", "property": "optical response and colour of a metal", "method": {"name": "r²SCAN+rVV10", "program": "dft", "known_error": "In our tests on 21 metals, its reflectance near 633 nm missed the measured one by 4 percentage points in the median, but by 19 to 28 in copper, TiN and AuAl₂, and in an earlier test by 38 in VN."}, "notes": ["The spectrum is that of independent particles, without local fields or spin–orbit coupling. The free electrons' damping isn't calculated, but taken as 0.1 eV. The transitions between bands are smeared by 0.1 eV, and their lifetimes, which would smooth peaks and dips, are left out.", "A reflectance is a flat surface's at normal incidence, and the colour is that of its mirror reflection in daylight. They and ε are means over polarisations. The film is free-standing and has that mean ε, and the sunlight is AM1.5G. The sphere is far smaller than the wavelength, and a value for a range is a mean over photon energy.", "These are the figures of the magnetic order that is given, and can change much with that order. The plasma energy and colour can be far off if the moments are false.", "The lowest plasmon is taken as the first energy at which ε₁ rises through zero with an ε₂ under 2, or under 5 if that zero is sharp. The strongest peak of energy loss can lie far higher. Over 8 eV ε₁ often grazes zero, so the plasmon can be many eV wide, and another zero could have counted. Its energy hasn't been tested against measurement."], "caution": "The crystal's structure or ground state is in some doubt; see the notes after the results.", "values": {"unscreened_plasma_energy_of_free_electrons_eV": 2.14, "least_unscreened_plasma_energy_over_polarisations_eV": 1.5, "polarisation_of_plasmon_and_onset": "across c", "lowest_plasmon_eV": 11.47, "interband_onset_eV": null, "reflectance_percent": {"450 nm": 34, "550 nm": 33, "633 nm": 34, "650 nm": 33}, "permittivity_at_633_nm": {"ε1": 7.5, "ε2": 8.3}, "interband_ε2": {"0.5 eV": 26, "0.75 eV": 13, "1 eV": 7.6, "1.25 eV": 5.1, "1.5 eV": 5.3, "2 eV": 8.4, "3 eV": 9.8, "5 eV": 6.6}, "colour_CIELAB": {"L*": 64, "a*": 3, "b*": -2, "C*": 3}, "sunlight_absorbed_by_an_opaque_piece_percent": 64, "daylight_through_a_10_nm_film_percent": 45, "width_of_hyperbolic_range_eV": 0.0, "absorption_of_a_small_sphere_in_water_um2_per_um3": {"400 to 700 nm": 13, "700 to 1350 nm": 8.6}, "mean_interband_ε2_from_800_to_2500_nm": 9.8}, "structure": {"cell": {"a": 4.903, "c": 17.602}, "sites": [["Ba", "4e", 0, 0, 0.1748], ["Sc", "4c", 0, 0.5, 0], ["Sb", "4e", 0, 0, 0.3846], ["S", "2a", 0, 0, 0]], "relaxed_in": "r²SCAN+rVV10", "starting_structure": "a calculated one from the Alexandria database"}, "ground_state": {"method": "r²SCAN+rVV10", "program": "dft", "energy_above_hull_meV_per_atom": 49, "magnetic_order": "ferromagnetic", "kind_of_order_is_decided_in_this_method": false}, "notes_on_the_results": {"notes": ["The free electrons' plasma energy is 2.14 eV (2.4 across c and 1.5 along c). The plasmon is given for light polarised across c, where the crystal conducts best. That polarisation's ε₁ first rises through zero at 1.05 eV, but with an ε₂ of 9.8 that is too damped to count as a plasmon. The lowest zero that is sharp, or has little loss, is the plasmon at 11.47 eV.", "Up to 8 eV, the mean ε₂ of the transitions between bands has local peaks of 10 at 3.4 eV and 7.8 at 5.2 eV. For light polarised across c, the ε₂ of the transitions between bands is already over 1 at 0.3 eV, the lowest energy that is looked at, so no onset is given. A clear window, in which it stays under 1 just above the plasmon, is looked for only where the plasmon lies under 5 eV.", "Between 0.5 and 5 eV, a small sphere of it in water absorbs with its most prominent peak at 4.57 eV, where its cross-section for each volume is 61 μm² per μm³ and ε is −0.52 + 5.7i for the polarisation that absorbs most. The sphere's plasmon needs ε₁ near −3.5 and a small ε₂.", "From 4.64 eV to 5.24 eV, ε₁ is negative for one polarisation and positive for another, and that is the widest of several such stretches. But to count as hyperbolic it has to be larger in size than ε₂ in both, and no such range is 0.05 eV wide. Within that stretch it comes nearest at 5.13 eV, where ε is 1.8 + 8.1i across c and −1.4 + 6.8i along c.", "The remaining notes are on the crystal's structure and ground state.", "The magnetic order is undecided, since the lowest states are too close to rank with confidence. DFT often gives a metal weak moments that the real one lacks, so this one's may not be real."]}, "run_times": {"this_property": ["r²SCAN+rVV10 single point with independent-particle optics (7 atoms, 392 k-points, 196-point k-mesh for the optics, 119 bands, k·p interpolation between the k-points, spin-polarised): 37 s on 16 vCPUs (AMD EPYC)."]}}